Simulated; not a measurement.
{"formula": "Tl2Cu(CO3)2", "space_group": "P2_1/c", "property": "magnetic ground state among collinear orders", "method": {"name": "r²SCAN+U (U = 3 eV on Cu)", "program": "dft", "known_error": "It can choose the wrong order, or give one to a crystal that really has none, and on three antiferromagnets of divalent Cu in our tests, r²SCAN with a U made the strongest coupling 1.3 to 1.9 times the measured one. Its competing phases and elements may have used any of our builds. Put on one zero, their energies agreed within 0.13 meV per atom in nine of ten, but about one magnetic run in fifty ended in another state."}, "notes": ["The moments are spins alone, and a site's is that within a sphere whose radius is about 0.4 of its atom's shortest bond.", "A label such as O2 counts that element's sites, in the structure's order.", "The values with spin–orbit coupling rest on a further run, with no atom moved and the spins started along c. All the others leave it out.", "In our tests on ten oxides and oxychlorides of divalent Cu, the gap in r²SCAN with a U missed measured ones by 0.4 eV on average, and was from 1.0 too narrow to 0.4 too wide.", "Where Cu is beyond divalent, the gap and the moments can be false: r²SCAN with a U gave both to LaCuO₃, whose films are paramagnetic metals (Wang et al., arXiv:2504.07369, 2025)."], "caution": "Some of these results are doubtful; see the notes after them.", "structure": {"cell": {"a": 7.557, "b": 9.831, "c": 9.152, "beta": 111.19}, "sites": [["Tl", "4e", 0.1177, 0.2051, 0.0157], ["Tl", "4e", 0.2649, 0.6092, 0.353], ["Cu", "4e", 0.4607, 0.1084, 0.4213], ["C", "4e", 0.1387, 0.5488, 0.9075], ["C", "4e", 0.4784, 0.1177, 0.7491], ["O", "4e", 0.033, 0.0864, 0.65], ["O", "4e", 0.1891, 0.0664, 0.3635], ["O", "4e", 0.2622, 0.6262, 0.0086], ["O", "4e", 0.4382, 0.1727, 0.8584], ["O", "4e", 0.4592, 0.1861, 0.6231], ["O", "4e", 0.4627, 0.0072, 0.2357]], "relaxed_in": "r²SCAN+U (U = 3 eV on Cu)", "starting_structure": "a measured one from the Crystallography Open Database"}, "values": {"magnetic_order": "antiferromagnetic", "kind_of_order_is_decided_in_this_method": true, "net_moment_μB_per_formula_unit": 0.0, "site_moments_μB": {"Cu": [0.69, -0.69], "O2": [0.05, -0.05], "O3": [0.05, -0.05], "O5": [0.05, -0.05], "O6": [0.05, -0.05]}, "with_spin_orbit": {"sizes_of_spin_moments_μB": {"Cu": 0.69}}, "without_it_on_the_same_k_points": {"sizes_of_spin_moments_μB": {"Cu": 0.69}}, "list_of_orders": [{"order": "the ground state's order (spins opposed in all of the Cu–Cu pairs at 2.52 Å, all at 5.36 Å and none at 7.56 Å)", "energy_meV_per_magnetic_atom": -3.8}, {"order": "spins opposed in all of the Cu–Cu pairs at 2.52 Å, all at 5.36 Å and all at 7.56 Å", "energy_meV_per_magnetic_atom": -3.7}, {"order": "spins opposed in all of the Cu–Cu pairs at 2.52 Å, half at 5.36 Å and all at 7.56 Å", "energy_meV_per_magnetic_atom": -3.5}, {"order": "spins opposed in all of the Cu–Cu pairs at 2.52 Å, half at 5.36 Å and none at 7.56 Å", "energy_meV_per_magnetic_atom": -3.5}, {"order": "parallel spins", "energy_meV_per_magnetic_atom": 0}]}, "ground_state": {"method": "r²SCAN+U", "program": "dft", "energy_above_hull_meV_per_atom": 0}, "notes_on_the_results": {"notes": ["By their coarse meshes of k-points, the list's energies can be several meV off.", "Spins are opposed in all of the Cu–Cu pairs at 2.52 Å. The spins form alternating (010) layers, 2.1 to 2.8 Å apart.", "This is the lowest state found from 14 collinear starts. The list's distances and energies, per Cu, are from rougher runs with fewer k-points, on the structure relaxed from parallel spins. With the two compared states relaxed and with the full k-points, this state lies 3.8 meV per Cu below parallel spins. The list leaves out further states, from −3.3 up.", "The electrons with a U may settle in several states, and this is the lowest that a search found in this cell."]}}